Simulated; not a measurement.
{"formula": "LiBH4", "space_group": "Pnma", "property": "relaxed structure and ground state", "method": {"name": "revPBE+D3", "program": "dft", "in_general": "The crystal is relaxed with density functional theory in a plane-wave PAW code, using revPBE+D3, with spin. That is revPBE, a GGA functional, with the D3(BJ) correction for dispersion forces. DFT starts from a learned potential's guess (PET-MAD or PET-OMat) where that lies near the starting structure, and from the starting structure too where the guess goes far. A few collinear magnetic orders are tried wherever a moment survives, and the relaxation keeps the starting symmetry unless such an order lowers it. All this is at 0 K, for perfectly ordered crystals, without zero-point energy, spin–orbit coupling or a Hubbard U."}, "structure": {"cell": {"a": 6.662, "b": 4.256, "c": 6.533}, "sites": [["Li", "4c", 0.1606, 0.25, 0.1089], ["B", "4c", 0.2933, 0.25, 0.436], ["H", "4c", 0.3957, 0.25, 0.2803], ["H", "4c", 0.402, 0.25, 0.5869], ["H", "8d", 0.1843, 0.0203, 0.434]], "relaxed_in": "revPBE+D3", "starting_structure": "a calculated one from the Materials Project", "before_relaxation": {"space_group": "Pnma", "cell": {"a": 6.951, "b": 4.338, "c": 6.62}, "sites": [["Li", "4c", 0.1598, 0.25, 0.1091], ["B", "4c", 0.3035, 0.25, 0.4283], ["H", "4c", 0.3998, 0.25, 0.2741], ["H", "4c", 0.4082, 0.25, 0.5756], ["H", "8d", 0.199, 0.0253, 0.4274]]}}, "values": {"volume_Å3_per_atom": 7.72, "density_g_per_cm3": 0.78, "formation_energy_eV_per_atom": -0.319, "band_gap_eV": 6.88, "least_direct_gap_eV": 6.9, "magnetic_order": "none"}, "notes_on_the_results": {"notes": ["Relaxed LiBH₄: space group Pnma, 24 atoms in the primitive cell, 7.72 Å³ per atom, 0.78 g/cm³", "Neighbours: Li has 9 H at 1.91 to 2.34 Å. B has 4 H (3 at 1.22 and 1 at 1.23 Å). H1 has 1 B at 1.23 Å and 2 Li at 1.91 and 1.93 Å. H2 has 1 B at 1.22 Å and 3 Li (1 at 2.15 and 2 at 2.17 Å). H3 has 1 B at 1.22 Å and 2 Li at 1.92 and 2.34 Å. The shortest Li–B distance is 2.31 Å and Li–Li 3.34 Å.", "Formation energy: −0.319 eV per atom, from bcc Li (space group Im-3m), α-rhombohedral B (space group R-3m) and H₂ molecules.", "Magnetism: no moments survive from a start with parallel spins.", "Band gap (revPBE+D3): 6.88 eV, indirect, from Γ to a point near k = (0, 0, 0.2). At their nearest, the two edges' k-points lie 0.19 Å⁻¹ apart. The least direct gap is 6.90 eV, at Γ. Here k is in the reciprocal axes of the conventional cell."]}, "run_times": {"this_calculation": ["revPBE+D3 single point, 2 runs (24 atoms): 6 s (48 k-points, spin-polarised) and 6 s (192 k-points) on 4 vCPUs (AMD EPYC).", "revPBE+D3 relaxation, 2 runs (24 atoms): 4 s (54 k-points, 2 steps) and 8 s (48 k-points, 8 steps) on 4 vCPUs (AMD EPYC).", "revPBE+D3 single point with band energies (24 atoms, 54 k-points, bands at 94 k-points): 4 s on 16 vCPUs (Intel Xeon).", "revPBE+D3 single point with band energies (24 atoms, 54 k-points, bands at 11 k-points): 4 s on 4 vCPUs (AMD EPYC).", "s-dftd3, D3 dispersion energies at several volumes (24 atoms): 1 s on 4 vCPUs (Intel Xeon).", "Together these used 3.0 vCPU-minutes."]}}